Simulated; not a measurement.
{"series": "Ions by the loss of Br from SiClₙBr2, in the gas", "what_changes": "the number of Cl ligands, n", "about": "These values are gathered from the members' own records, and the series may have further members that aren't given here. A pair of members is compared in the methods that have both. The methods disagree on it if two put it in opposite orders, each by more than any stated margin, and it's otherwise too close to tell if one is within that margin. Signs are counted likewise. A percentage is null where the mean size is within the margin. Agreement between methods doesn't show that they're right.", "quantities": [{"quantity": "the threshold at 0 K of dissociative attachment, with the electron on what is lost, in eV", "methods_and_checks": ["A threshold is the least energy that an electron has to bring for the parts at rest, with no barrier or resonance calculated, and a negative one means that the step gives out energy. Single points in PySCF, in a triple-zeta basis with diffuse functions (quadruple zeta for CCSD(T)), on ωB97X-D3(BJ) structures, with a shared spin–orbit shift and, unless the value is vertical, zero-point energy. A member may never have been made. Each ion has the lowest form that any start reached. Other isomers weren't searched for, and may lie lower. Thresholds of attachment aren't checked against measurements."], "members": [{"member": "e⁻ + SiBr2 → SiBr + Br⁻", "ωB97M-V": 0.47, "PBE0-D3(BJ)": 0.43, "r²SCAN-D4": 0.4, "B2GP-PLYP-D3(BJ)": 0.42, "CCSD(T)": 0.36}, {"member": "e⁻ + SiClBr2 → SiClBr + Br⁻", "ωB97M-V": -1.26, "PBE0-D3(BJ)": -0.92, "r²SCAN-D4": -0.85, "B2GP-PLYP-D3(BJ)": -1.05, "CCSD(T)": -1.17}, {"member": "e⁻ + SiCl2Br2 → SiCl2Br + Br⁻", "ωB97M-V": 0.62, "PBE0-D3(BJ)": 0.52, "r²SCAN-D4": 0.43, "B2GP-PLYP-D3(BJ)": 0.58, "CCSD(T)": 0.59}], "agreement": {"margin": 0.05, "all methods": {"on_each_member's_sign": {"agree": 3, "disagree": 0}, "on_each_pair's_order": {"agree": 2, "disagree": 0, "too_close_to_tell": 1}}, "PBE0-D3(BJ) against ωB97M-V": {"on_each_member's_sign": {"agree": 3, "disagree": 0}, "on_each_pair's_order": {"agree": 3, "disagree": 0}, "mean_difference": 0.0667, "mean_absolute_difference_as_percent_of_the_mean_size": 20.4, "mean_absolute_difference_in_changes_between_members_as_percent_of_their_mean_size": 23.4}, "r²SCAN-D4 against ωB97M-V": {"on_each_member's_sign": {"agree": 3, "disagree": 0}, "on_each_pair's_order": {"agree": 2, "disagree": 0, "too_close_to_tell": 1}, "mean_difference": 0.05, "mean_absolute_difference_as_percent_of_the_mean_size": 28.5, "mean_absolute_difference_in_changes_between_members_as_percent_of_their_mean_size": 31.9}, "B2GP-PLYP-D3(BJ) against ωB97M-V": {"on_each_member's_sign": {"agree": 3, "disagree": 0}, "on_each_pair's_order": {"agree": 3, "disagree": 0}, "mean_difference": 0.04, "mean_absolute_difference_as_percent_of_the_mean_size": 12.8, "mean_absolute_difference_in_changes_between_members_as_percent_of_their_mean_size": 13.8}, "CCSD(T) against ωB97M-V": {"on_each_member's_sign": {"agree": 3, "disagree": 0}, "on_each_pair's_order": {"agree": 3, "disagree": 0}, "mean_difference": -0.0167, "mean_absolute_difference_as_percent_of_the_mean_size": 9.8, "mean_absolute_difference_in_changes_between_members_as_percent_of_their_mean_size": 10.6}}}, {"quantity": "the threshold at 0 K of dissociative ionisation, in eV", "methods_and_checks": ["A threshold is the least energy that an electron has to bring for the parts at rest, with no barrier or resonance calculated, and a negative one means that the step gives out energy. Single points in PySCF, in a triple-zeta basis with diffuse functions (quadruple zeta for CCSD(T)), on ωB97X-D3(BJ) structures, with a shared spin–orbit shift and, unless the value is vertical, zero-point energy. A member may never have been made. Each ion has the lowest form that any start reached. Other isomers weren't searched for, and may lie lower. The check that follows covers only the members that are marked as within it. On 16 measured thresholds of dissociative ionisation (of halomethanes, three hydrides and three carbonyls), ωB97M-V is off by a mean of 0.25 eV (2.1%), which passes the limit of 3% that was set beforehand, as do its trends."], "members": [{"member": "e⁻ + SiBr2 → SiBr⁺ + Br + 2 e⁻", "ωB97M-V": 10.8, "PBE0-D3(BJ)": 11.08, "r²SCAN-D4": 11.15, "B2GP-PLYP-D3(BJ)": 10.88, "CCSD(T)": 10.89}, {"member": "e⁻ + SiClBr2 → SiClBr⁺ + Br + 2 e⁻", "ωB97M-V": 11.41, "PBE0-D3(BJ)": 11.62, "r²SCAN-D4": 11.64, "B2GP-PLYP-D3(BJ)": 11.5, "CCSD(T)": 11.52}, {"member": "e⁻ + SiCl2Br2 → SiCl2Br⁺ + Br + 2 e⁻", "ωB97M-V": 11.53, "PBE0-D3(BJ)": 11.63, "r²SCAN-D4": 11.64, "B2GP-PLYP-D3(BJ)": 11.55, "CCSD(T)": 11.59}], "agreement": {"margin": 0.05, "all methods": {"on_each_member's_sign": {"agree": 3, "disagree": 0}, "on_each_pair's_order": {"agree": 2, "disagree": 0, "too_close_to_tell": 1}}, "PBE0-D3(BJ) against ωB97M-V": {"on_each_member's_sign": {"agree": 3, "disagree": 0}, "on_each_pair's_order": {"agree": 2, "disagree": 0, "too_close_to_tell": 1}, "mean_difference": 0.197, "mean_absolute_difference_as_percent_of_the_mean_size": 1.7, "mean_absolute_difference_in_changes_between_members_as_percent_of_their_mean_size": 24.7}, "r²SCAN-D4 against ωB97M-V": {"on_each_member's_sign": {"agree": 3, "disagree": 0}, "on_each_pair's_order": {"agree": 2, "disagree": 0, "too_close_to_tell": 1}, "mean_difference": 0.23, "mean_absolute_difference_as_percent_of_the_mean_size": 2.0, "mean_absolute_difference_in_changes_between_members_as_percent_of_their_mean_size": 32.9}, "B2GP-PLYP-D3(BJ) against ωB97M-V": {"on_each_member's_sign": {"agree": 3, "disagree": 0}, "on_each_pair's_order": {"agree": 2, "disagree": 0, "too_close_to_tell": 1}, "mean_difference": 0.0633, "mean_absolute_difference_as_percent_of_the_mean_size": 0.6, "mean_absolute_difference_in_changes_between_members_as_percent_of_their_mean_size": 9.6}, "CCSD(T) against ωB97M-V": {"on_each_member's_sign": {"agree": 3, "disagree": 0}, "on_each_pair's_order": {"agree": 3, "disagree": 0}, "mean_difference": 0.0867, "mean_absolute_difference_as_percent_of_the_mean_size": 0.8, "mean_absolute_difference_in_changes_between_members_as_percent_of_their_mean_size": 6.8}}}, {"quantity": "the threshold at 0 K of dissociative attachment, with the electron on what remains, in eV", "methods_and_checks": ["A threshold is the least energy that an electron has to bring for the parts at rest, with no barrier or resonance calculated, and a negative one means that the step gives out energy. Single points in PySCF, in a triple-zeta basis with diffuse functions (quadruple zeta for CCSD(T)), on ωB97X-D3(BJ) structures, with a shared spin–orbit shift and, unless the value is vertical, zero-point energy. A member may never have been made. Each ion has the lowest form that any start reached. Other isomers weren't searched for, and may lie lower. Thresholds of attachment aren't checked against measurements."], "members": [{"member": "e⁻ + SiBr2 → SiBr⁻ + Br", "ωB97M-V": 2.46, "PBE0-D3(BJ)": 2.27, "r²SCAN-D4": 2.25, "B2GP-PLYP-D3(BJ)": 2.36, "CCSD(T)": 2.27}, {"member": "e⁻ + SiClBr2 → SiClBr⁻ + Br", "ωB97M-V": 0.75, "PBE0-D3(BJ)": 0.92, "r²SCAN-D4": 1.01, "B2GP-PLYP-D3(BJ)": 0.88, "CCSD(T)": 0.77}, {"member": "e⁻ + SiCl2Br2 → SiCl2Br⁻ + Br", "ωB97M-V": 0.76, "PBE0-D3(BJ)": 0.91, "r²SCAN-D4": 0.99, "B2GP-PLYP-D3(BJ)": 0.89, "CCSD(T)": 0.86}], "agreement": {"margin": 0.05, "all methods": {"on_each_member's_sign": {"agree": 3, "disagree": 0}, "on_each_pair's_order": {"agree": 2, "disagree": 0, "too_close_to_tell": 1}}, "PBE0-D3(BJ) against ωB97M-V": {"on_each_member's_sign": {"agree": 3, "disagree": 0}, "on_each_pair's_order": {"agree": 2, "disagree": 0, "too_close_to_tell": 1}, "mean_difference": 0.0433, "mean_absolute_difference_as_percent_of_the_mean_size": 12.8, "mean_absolute_difference_in_changes_between_members_as_percent_of_their_mean_size": 21.1}, "r²SCAN-D4 against ωB97M-V": {"on_each_member's_sign": {"agree": 3, "disagree": 0}, "on_each_pair's_order": {"agree": 2, "disagree": 0, "too_close_to_tell": 1}, "mean_difference": 0.0933, "mean_absolute_difference_as_percent_of_the_mean_size": 17.6, "mean_absolute_difference_in_changes_between_members_as_percent_of_their_mean_size": 27.5}, "B2GP-PLYP-D3(BJ) against ωB97M-V": {"on_each_member's_sign": {"agree": 3, "disagree": 0}, "on_each_pair's_order": {"agree": 2, "disagree": 0, "too_close_to_tell": 1}, "mean_difference": 0.0533, "mean_absolute_difference_as_percent_of_the_mean_size": 9.1, "mean_absolute_difference_in_changes_between_members_as_percent_of_their_mean_size": 13.5}, "CCSD(T) against ωB97M-V": {"on_each_member's_sign": {"agree": 3, "disagree": 0}, "on_each_pair's_order": {"agree": 2, "disagree": 0, "too_close_to_tell": 1}, "mean_difference": -0.0233, "mean_absolute_difference_as_percent_of_the_mean_size": 7.8, "mean_absolute_difference_in_changes_between_members_as_percent_of_their_mean_size": 17.0}}}]}